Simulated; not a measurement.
{"formula": "CaFeF5", "space_group": "P2_1/c", "property": "electronic permittivity and Born charges", "method": {"name": "HSE06 perturbation theory, with the ions held, on the structure from r²SCAN+U (U = 2.5 eV on Fe), in its magnetic order", "program": "dft", "known_error": "In our tests of HSE06 on 15 magnetic insulators, beside four in which it gave no value or didn't finish, the electronic permittivity was typically 6% from the measured one, and no crystal's mean error was much over 10%, except in two compounds of Eu, whose values were 20 and 51% too high."}, "notes": ["The indices and the reflectance, at normal incidence, hold well below the gap and above the vibrations, and the polarisability is by Clausius and Mossotti's relation. A single permittivity is a mean over directions, and the single index and the reflectance follow from the mean electronic permittivity. The principal indices are listed lowest first, and the birefringence is their spread.", "Tensors have x along a and y in the plane of a and b, and a Born tensor is that of the atom at its site's listed position, with a row for each direction of the field. An element's sites are numbered in the structure's order.", "The structure's stability wasn't tested in HSE06.", "The remaining notes are on the crystal's structure and ground state.", "In our tests on five chlorides and bromides, the gap in r²SCAN with a U was up to 1.5 eV too narrow. We have tested no fluoride, whose gap may be several eV too narrow.", "r²SCAN+U can choose the wrong magnetic order, or give one to a crystal that really has none."], "structure": {"cell": {"a": 5.494, "b": 10.118, "c": 7.601, "beta": 109.79}, "sites": [["Ca", "4e", 0.0308, 0.02, 0.2549], ["Fe", "4e", 0.3934, 0.2457, 0.6], ["F", "4e", 0.104, 0.1196, 0.5551], ["F", "4e", 0.1434, 0.1117, 0.0037], ["F", "4e", 0.3254, 0.64, 0.3615], ["F", "4e", 0.3467, 0.2023, 0.3371], ["F", "4e", 0.3867, 0.6004, 0.8089]], "relaxed_in": "r²SCAN+U (U = 2.5 eV on Fe)", "starting_structure": "a measured one from the Crystallography Open Database"}, "values": {"electronic_permittivity": 2.19, "refractive_index": 1.48, "principal_refractive_indices": [1.474, 1.483, 1.486], "birefringence": 0.012, "reflectance_below_the_gap": 0.038, "electronic_polarisability_Å3_per_formula_unit": 6.76, "electronic_permittivity_tensor": [[2.2, 0, 0.01], [0, 2.21, 0], [0.01, 0, 2.18]], "born_charges_e": [{"site": "Ca", "mean": 2.49, "tensor": [[2.55, 0.01, 0.07], [-0.16, 2.54, -0.05], [0.08, 0.01, 2.38]]}, {"site": "Fe", "mean": 3.39, "tensor": [[3.35, -0.09, 0], [0.02, 3.41, -0.01], [-0.01, 0.17, 3.39]]}, {"site": "F1", "mean": -1.18, "tensor": [[-1.24, -0.54, 0.04], [-0.49, -1.23, -0.09], [0.06, -0.1, -1.07]]}, {"site": "F2", "mean": -1.2, "tensor": [[-1.06, -0.48, -0.07], [-0.45, -1.34, -0.28], [-0.09, -0.3, -1.2]]}, {"site": "F3", "mean": -1.15, "tensor": [[-1.5, -0.62, -0.26], [-0.66, -1.18, -0.21], [-0.22, -0.18, -0.76]]}, {"site": "F4", "mean": -1.2, "tensor": [[-0.86, -0.15, 0.45], [-0.15, -0.8, -0.03], [0.45, -0.01, -1.95]]}, {"site": "F5", "mean": -1.14, "tensor": [[-1.24, -0.58, -0.22], [-0.61, -1.4, -0.27], [-0.26, -0.29, -0.8]]}]}, "ground_state": {"method": "r²SCAN+U", "program": "dft", "energy_above_hull_meV_per_atom": 15, "magnetic_order": "antiferromagnetic"}, "run_times": {"this_property": ["HSE06 single point (28 atoms, 6 k-points, spin-polarised): 42 s on 16 vCPUs (AMD EPYC).", "HSE06 DFPT permittivity and Born charges with their ground state (28 atoms, 6 k-points, spin-polarised): 12 min on 16 vCPUs (AMD EPYC).", "Together these used 3.4 vCPU-hours."]}}